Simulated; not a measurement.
{"series": "Knocking Si, kicked with any ligands of its own, off a rearranged form of amorphous Si₃N₄ with NH₂ and NH, along the normal, after a modification (1 in the cell, or 0.9 per nm²)", "what_changes": "the modifier, and with it the site", "about": "These values are gathered from the members' own records, and the series may have further members that aren't given here. A pair of members is compared in the methods that have both. The methods disagree on it if two put it in opposite orders, each by more than any stated margin, and it's otherwise too close to tell if one is within that margin. Signs are counted likewise. A percentage is null where the mean size is within the margin. Agreement between methods doesn't show that they're right.", "quantities": [{"quantity": "the least kick that takes it off, in eV", "methods_and_checks": ["Molecular dynamics in r²SCAN in VASP, on few k-points, with each threshold found to within 3%. Where surfaces are compared, each has one site, chosen for its few bonds to the host, and beside a foreign atom if any is. It needn't be the easiest site. A group's atoms all get the same velocity, and the threshold for a recoil of just one of them could be quite different. A sample was searched again in other functionals. Three thresholds in r²SCAN were checked against electron-beam damage. A threshold's largest part is the energy to free an atom, which was checked by 24 elements' cohesive energies, without zero-point or spin–orbit terms. In r²SCAN those are a mean of 0.36 eV (6%) off, and the differences between elements 0.51 eV (25%), of which 94% have the right sign. The three thresholds meet the marks that were set beforehand, and those differences miss theirs, of 20%. Neither check has a surface of this sort, so it's unchecked."], "members": [{"member": "added HCl: SiCl from atom 72, with 3 bonds to N", "note": "Si leaves. A weaker kick tears the group apart, so this doesn't show how strongly its leading atom is held. Its own record lists doubts.", "r²SCAN": 31.1}, {"member": "added HF: SiF from atom 73, with 3 bonds to N", "note": "SiF(NH)₂ leaves. After a weaker kick it comes back while moving fast sideways, and might then bounce off.", "r²SCAN": 16.7}]}, {"quantity": "the frozen removal energy, in eV", "methods_and_checks": ["In VASP, on few k-points. The energy to take the kicked atoms far away with every atom frozen, theirs and the slab's, as single points on the r²SCAN structure. The slab and the free atoms are each neutral, and each the lowest that a few starting spins led to. The other methods start from r²SCAN's electronic states, and only rVV10 has long-range dispersion. Nothing relaxes, so it's more than a desorption energy. It can't be measured."], "members": [{"member": "added HCl: SiCl from atom 72, with 3 bonds to N", "note": "Its own record lists doubts.", "r²SCAN": 12.19, "r²SCAN+rVV10": 12.47, "PBEsol": 12.57, "RPBE": 10.96, "HSE06": 12.33}, {"member": "added HF: SiF from atom 73, with 3 bonds to N", "r²SCAN": 12.66, "r²SCAN+rVV10": 12.87, "PBEsol": 13.04, "RPBE": 11.56, "HSE06": 12.82}], "agreement": {"margin": 0.1, "all methods": {"on_each_member's_sign": {"agree": 2, "disagree": 0}, "on_each_pair's_order": {"agree": 1, "disagree": 0}}, "r²SCAN+rVV10 against r²SCAN": {"on_each_member's_sign": {"agree": 2, "disagree": 0}, "on_each_pair's_order": {"agree": 1, "disagree": 0}, "mean_difference": 0.245, "mean_absolute_difference_as_percent_of_the_mean_size": 2.0, "mean_absolute_difference_in_changes_between_members_as_percent_of_their_mean_size": 14.9}, "PBEsol against r²SCAN": {"on_each_member's_sign": {"agree": 2, "disagree": 0}, "on_each_pair's_order": {"agree": 1, "disagree": 0}, "mean_difference": 0.38, "mean_absolute_difference_as_percent_of_the_mean_size": 3.1, "mean_absolute_difference_in_changes_between_members_as_percent_of_their_mean_size": 0.0}, "RPBE against r²SCAN": {"on_each_member's_sign": {"agree": 2, "disagree": 0}, "on_each_pair's_order": {"agree": 1, "disagree": 0}, "mean_difference": -1.16, "mean_absolute_difference_as_percent_of_the_mean_size": 9.4, "mean_absolute_difference_in_changes_between_members_as_percent_of_their_mean_size": 27.7}, "HSE06 against r²SCAN": {"on_each_member's_sign": {"agree": 2, "disagree": 0}, "on_each_pair's_order": {"agree": 1, "disagree": 0}, "mean_difference": 0.15, "mean_absolute_difference_as_percent_of_the_mean_size": 1.2, "mean_absolute_difference_in_changes_between_members_as_percent_of_their_mean_size": 4.3}}}]}